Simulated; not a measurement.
{"formula": "Hf2W3Si4", "space_group": "P2_1/c", "property": "Bader charges", "method": {"name": "r²SCAN, with Bader's analysis of the density", "program": "our DFT code", "known_error": "In our tests on over 100 crystals, our DFT code's and VASP's mean charges of an element differed by 0.01 e in the median, and by about 0.3 e at most, in perchlorates, where our DFT code's match a calculation with all the electrons."}, "notes": ["Sites are numbered by element in the order of the structure's list, and are given only where an element's atoms differ by 0.05 e or more.", "A Bader charge is not an oxidation state: in a salt it's usually smaller, and in an alloy it also counts how the atoms share the space.", "Our own script averages the atoms' charges, and gives any maximum of the density on a bond between two like atoms of a non-metal or metalloid to those atoms.", "Electrons between the atoms, as in an electride, count as an atom's unless the density has a maximum there.", "The values leave out spin–orbit coupling."], "caution": "The crystal's structure or ground state is in some doubt; see the notes after the results.", "values": {"mean_charges_e": {"Hf": 1.54, "W": 0.07, "Si": -0.82}, "charges_of_unlike_sites_e": {"W1": 0.16, "W2": 0.02, "Si1": -0.77, "Si2": -0.87}, "mean_basin_volumes_Å3": {"Hf": 13.5, "W": 16.5, "Si": 15.5}}, "structure": {"cell": {"a": 6.663, "b": 6.71, "c": 6.554, "beta": 109.17}, "sites": [["Hf", "4e", 0.3094, 0.1681, 0.439], ["W", "2a", 0, 0, 0], ["W", "4e", 0.2572, 0.6622, 0.25], ["Si", "4e", 0.0006, 0.1317, 0.6307], ["Si", "4e", 0.4162, 0.5417, 0.6398]], "relaxed_in": "r²SCAN", "starting_structure": "a calculated one from the Alexandria database"}, "ground_state": {"method": "r²SCAN", "program": "our DFT code", "energy_above_hull_meV_per_atom": 37, "magnetic_order": "none"}, "notes_on_the_results": {"notes": ["The remaining notes are on the crystal's structure and ground state.", "Another structure of this formula, one built by analogy with a form of Hf₂Mo₃Si₄, in space group Pnma, lies 20 meV per atom below the crystal."]}, "run_times": {"this_property": ["Our DFT code, r²SCAN single point with Bader charges (18 atoms, 336 k-points): 43 s on 16 vCPUs (Intel Xeon)."]}}